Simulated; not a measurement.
{"formula": "GdN", "space_group": "Fm-3m", "property": "relaxed structure and ground state", "method": {"name": "optB86b-vdW", "program": "VASP 6.6.1", "in_general": "The crystal is relaxed with density functional theory in VASP, a plane-wave PAW code, using optB86b-vdW, a nonlocal van der Waals functional, with spin. DFT starts from a learned potential's guess (PET-MAD or PET-OMat) where that lies near the starting structure, and from the starting structure too where the guess goes far. A few collinear magnetic orders are tried wherever a moment survives, and the relaxation keeps the starting symmetry unless such an order lowers it. All this is at 0 K, for perfectly ordered crystals, without zero-point energy, spin–orbit coupling or a Hubbard U. VASP gives the energies, forces and stresses, and our own optimiser moves the atoms and the cell, with the stress corrected for the finite cutoff."}, "caution": "Some of these results are doubtful; see the notes after them.", "values": {"volume_Å3_per_atom": 15.23, "density_g_per_cm3": 9.34, "formation_energy_eV_per_atom": -1.786, "band_gap_eV": 0.0, "magnetic_order": "ferromagnetic", "net_spin_moment_μB_per_formula_unit": 7.0, "largest_atomic_spin_moment_μB": 6.86}, "structure": {"cell": {"a": 4.957}, "sites": [["Gd", "4a", 0, 0, 0], ["N", "4b", 0.5, 0.5, 0.5]], "relaxed_in": "optB86b-vdW", "starting_structure": "a measured one from the Crystallography Open Database", "before_relaxation": {"space_group": "Fm-3m", "cell": {"a": 4.999}, "sites": [["Gd", "4a", 0, 0, 0], ["N", "4b", 0.5, 0.5, 0.5]]}}, "measured": ["Measured at an unlisted temperature: a = 4.999 Å (Wyckoff, Crystal Structures, volume 1, 1963; COD 9008638). The relaxed volume is 2.5% smaller."], "notes_on_the_results": {"notes": ["Relaxed GdN: space group Fm-3m, 2 atoms in the primitive cell, 15.23 Å³ per atom, 9.34 g/cm³", "Neighbours: Gd has 6 N at 2.48 Å and 12 Gd at 3.51 Å [GdN₆ octahedron]. N has 6 Gd at 2.48 Å.", "Formation energy: −1.786 eV per atom, from hcp Gd (space group P6_3/mmc, antiferromagnetic in optB86b-vdW, unlike the real metal) and N₂ molecules.", "Magnetism: undecided, since the lowest states are too close to rank with confidence. One has opposed spins and no net moment, and the results here are for another, which is ferromagnetic, with a net moment of 7.00 μB per formula unit (μ₀M = 2.679 T). The pairs that N bridges at over 140° are Gd–N–Gd at 4.96 Å (180°). The moments within atomic spheres, whose radii are about 0.4 of each atom's shortest bond and so grow with it, are Gd 6.86, N −0.09 μB.", "This is the lowest state found from five collinear starts. On the structure relaxed from parallel spins, rougher runs with fewer k-points give the states these energies in meV per Gd, by the share of Gd–Gd pairs that are opposed: parallel, 0; 1/3 at 3.51 Å and 1/3 at 4.96 Å, +3.9; 2/3 at 3.51 Å and none at 4.96 Å, +4.5; 2/3 at 3.51 Å and 1/3 at 4.96 Å, +6.7; half at 3.51 Å and all at 4.96 Å, +7.6. With each relaxed and with the full k-points, the best other state of short period lies 3.9 meV per Gd higher. An order that turns over less often, as with two layers up and two down, or unevenly, as with one spin in four, lies closer to parallel spins, at +3.5 meV per Gd with the full k-points, but isn't counted as the best other state.", "Band gap (optB86b-vdW): none, as the valence and conduction bands overlap, by at least 0.51 eV. The density of states at the Fermi level, averaged over about 0.1 eV, is 0.04 per eV per atom. Its spin polarisation is 98%, in favour of the majority spin. It is a half-metal: the minority spin has a gap of 0.99 eV, with the Fermi level 0.88 eV above the gap's lower edge."]}, "run_times": {"this_calculation": ["VASP, optB86b-vdW single point, 8 runs (spin-polarised): from 20 s (2 atoms, 6×6×6 k-mesh, light settings) to 4.0 min (8 atoms, 1,024 k-points) on 16 vCPUs, summing to 14 min.", "The learned potential PET-OMat, finite-difference Hessian to precondition DFT's relaxation, 4 runs: from 8 s (4 atoms) to 9 s (8 atoms) on 4 vCPUs (Intel Xeon), summing to 35 s.", "VASP, optB86b-vdW relaxation, 5 runs (spin-polarised, 3 steps): from 1.8 min (2 atoms, 12×12×12 k-mesh) to 14 min (8 atoms, 1,024 k-points) on 16 vCPUs, summing to 27 min.", "VASP, optB86b-vdW single point with band energies (2 atoms, 16×16×16 k-mesh, bands at 535 k-points, spin-polarised): 75 s on 16 vCPUs (AMD EPYC).", "Together these used 11 vCPU-hours."]}}